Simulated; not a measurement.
{"formula": "Ti2Pd3Au3", "space_group": "R32", "property": "Mössbauer parameters", "of": {"nucleus": "197Au"}, "method": {"name": "r²SCAN", "program": "dft", "known_error": "Those of linear gold(I) were 11 to 38% too small, and those of square-planar gold(III) up to 1.9 mm/s off, most of all where the measured one is near zero."}, "notes": ["Spin–orbit coupling is left out, which can move the gradients at and beside Au. In our tests it moved some heavy elements' by next to nothing, and Bi's in Bi₂Se₃ by over half.", "The line was fitted to shifts from −1.47 to +2.45 mm/s, so one outside that range may be further off."], "structure": {"cell": {"a": 7.158, "c": 8.751}, "sites": [["Ti", "6c", 0, 0, 0.2475], ["Pd", "9d", 0.2488, 0, 0], ["Au", "9e", 0.7464, 0, 0.5]], "relaxed_in": "r²SCAN", "starting_structure": "a calculated one from the Alexandria database"}, "values": {"sites": {"Au": {"isomer_shift_mm_per_s": null, "quadrupole_splitting_mm_per_s": -2.15, "Vzz_1e21_V_per_m2": -20.3, "asymmetry": 0.0, "Vzz_axis": "towards a neighbouring Pd"}}}, "ground_state": {"method": "r²SCAN", "program": "dft", "energy_above_hull_meV_per_atom": 71, "magnetic_order": "none"}, "notes_on_the_results": {"notes": ["The parameters are for atoms at rest. Velocities are for the γ ray of 77.3 keV. The splitting has the sign of eQVzz, for the ground level's tabulated quadrupole moment Q of +547 mb (Stone, IAEA, INDC(NDS)-0833, 2021).", "At Au the isomer shift comes out as +3.51 mm/s.", "By Löwdin's projections in the DFT code, Au's d orbitals hold 9.62 electrons, and dxy + dx²−y² − (dxz + dyz)/2 − dz² is +0.03, with z along the axis of Vzz. These counts move charge from anions to cations, so they compare only between sites with like neighbours, and to about 0.03 electron. A positive imbalance makes Vzz more positive, but uneven p orbitals, which aren't counted, often outweigh it.", "The isomer shift is against a source in Pt, from the density at the nucleus by a straight line that is fitted to the measured shifts of 12 sites. It misses those by nearly a fifth of their range, so the shift isn't given as a value."]}, "run_times": {"this_property": ["r²SCAN single point with electric field gradients (8 atoms, 3,456 k-points): 69 s on 4 vCPUs (Intel Xeon).", "r²SCAN single point with electric field gradients on a coarser k-mesh as a check (8 atoms, 1,458 k-points): 94 s on 4 vCPUs (Intel Xeon).", "r²SCAN single point (8 atoms, 686 k-points): 44 s on 4 vCPUs (AMD EPYC).", "Together these used 14 vCPU-minutes."]}}